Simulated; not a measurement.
{"formula": "MgMnSe2", "space_group": "R3m", "property": "lattice thermal conductivity", "of": {"temperature_K": 600}, "method": {"name": "the phonons' Boltzmann equation with three-phonon, four-phonon and isotope scattering but none by spins, and wave-like tunnelling between branches, on forces from r²SCAN+rVV10", "program": "The DFT code, phono3py 4.13 and FourPhonon 1.3, with our own scripts for the force constants", "known_error": "In our tests near 300 K, some in PBEsol, crystals that were too anharmonic for this method or had imaginary modes came out at 0.3 to 4 times the measured value."}, "notes": ["The crystal is taken as perfectly ordered, and any mixing of its elements on one kind of site, as in a solid solution, would usually lower the conductivity, and greatly if their masses differ widely.", "An element's sites are numbered in the order in which the structure lists them.", "Wavevectors q are in the reciprocal axes of the conventional cell.", "The remaining notes are on the crystal's structure and ground state.", "Without a U, the gap in r²SCAN+rVV10 of a compound with moments on an open d shell can be several times too narrow.", "r²SCAN+rVV10 can choose the wrong magnetic order, or give one to a crystal that really has none."], "caution": "Some of these results are doubtful; see the notes after them.", "structure": {"cell": {"a": 4.156, "c": 20.371}, "sites": [["Mg", "3a", 0, 0, 0], ["Mn", "3a", 0, 0, 0.5], ["Se", "3a", 0, 0, 0.1263], ["Se", "3a", 0, 0, 0.6242]], "relaxed_in": "r²SCAN+rVV10", "starting_structure": "a calculated one from the Alexandria database"}, "values": {"conductivity_W_per_m_K": null}, "ground_state": {"method": "r²SCAN+rVV10", "program": "dft", "energy_above_hull_meV_per_atom": 33, "magnetic_order": "antiferromagnetic"}, "notes_on_the_results": {"notes": ["The conductivity isn't settled, since in displacements as large as thermal motion's at 600 K the cubic forces are 32.4% of the harmonic ones, and we trust force constants of the lattice at rest only up to 30%. Its phonons' widths are on average 3.3% of their frequencies. The fitted force constants give no imaginary phonon.", "The solution itself came to 5.06 W/(m K), as a mean over directions. That and the figures below may be far off, and count as no values. In our tests, crystals that were too anharmonic mostly came out at 0.4 to 0.9 times their measured conductivities, but CuI at 4 times. The force constants were fitted to the forces in 108 randomly displaced supercells, with Born charges found by perturbation theory with PBEsol+U, on the crystal as relaxed in that, with a U of 3.9 eV on Mn.", "By direction, the solution came to 5.12 W/(m K) in the plane of a and b, and 4.93 along c.", "The forces are those of the antiferromagnetic state that was calculated, at 0 K. Its spins then have less symmetry than the crystal, so the fit averages the force constants over their domains, and misses the harmonic forces by 2.0%. Heat that the spins carry is left out, and so is their scattering of phonons. That scattering would lower the lattice's part, above all where the spins are disordered. In our test at 300 K, MnF₂, MnO and MnTe, and NiO and Fe₂O₃ with a U, came out at 0.7 to 1.4 times their measured conductivities, but Cr₂O₃ at 3.4 times.", "The heat capacity is 1.60 MJ/(m³ K). In displacements as large as classical thermal motion's, the cubic forces are 32% of the harmonic ones. The strongest bonds set that figure, which says little of a loosely held atom. Over all the modes, most of which carry little heat, the phonons' widths are on average 3.3% of their frequencies, and would be 1.4% without four-phonon scattering. Four-phonon collisions make 33% of the scattering of those that carry the heat.", "Half of the heat is carried by phonons below 39 cm⁻¹, and nine tenths below 95, in a spectrum that reaches 325 and whose widest gap runs from 243 to 275. Half is carried by free paths of over 48 nm, in modes that hold 1.3% of the heat capacity. Half is carried by phonons that are faster than 2.2 km/s, and half by those that live longer than 24 ps. These medians follow whichever modes still carry the heat, so more scattering can raise them.", "By frequency, in steps of 20 cm⁻¹ from zero, the shares of the heat are 13, 38, 21, 12, 8 and 3%, with 4% above 120. By branch, counted from the lowest at each wavevector, the first 6 carry 23, 31, 24, 10, 11 and 2%, and the other 6 together 1%.", "These are the 8 modes with the largest shares of the heat on this mesh of 3,249 wavevectors, each with its number of equivalent wavevectors, its frequency, speed and lifetime, and their joint share: branch 3 at q = (1/19, 0, 0), ×6, 22 cm⁻¹, 4.6 km/s, 96 ps, 5.1%; branch 3 at q = (0, 0, 1/3), ×2, 26 cm⁻¹, 4.7 km/s, 120 ps, 2.9%; branch 2 at q = (1/19, 0, 0), ×6, 10 cm⁻¹, 2.1 km/s, 230 ps, 2.7%; branch 3 at q = (0, 1/19, 1/3), ×6, 32 cm⁻¹, 4.3 km/s, 57 ps, 2.6%; branch 3 at q = (1/19, 0, 1/3), ×6, 30 cm⁻¹, 4.1 km/s, 56 ps, 2.4%; branch 3 at q = (1/19, 1/19, 1/3), ×12, 43 cm⁻¹, 4.1 km/s, 30 ps, 2.0%; branch 2 at q = (0, 1/19, 1/3), ×6, 18 cm⁻¹, 2.8 km/s, 99 ps, 1.9%; branch 2 at q = (1/19, 0, 1/3), ×6, 16 cm⁻¹, 2.2 km/s, 140 ps, 1.7%. The modes nearest Γ also stand for the longer waves that the mesh misses, so their shares, and those of the lowest frequencies, depend on the mesh. The four-phonon rates are sampled at random, so the lifetime and share of a mode that is scattered mostly that way can be far off.", "It would be 58% higher without four-phonon scattering, 1% higher with one isotope of each element, and 1% lower by relaxation times, which treat every collision as resisting the flow. Tunnelling between modes gives 2% of it, or 0.10 W/(m K), which is left out of the shares of the heat above. Our own correction for the longest sound waves, which phono3py's mesh samples poorly, gives 10% of the conductivity. In grains of 100 nm, whose walls scatter every phonon, it is 3.15 W/(m K), or 62% as much. That includes 0.10 W/(m K) of tunnelling, which was calculated again with the walls' scattering added to the modes' widths. Of the heat in those grains, tunnelling aside, half is carried below 52 cm⁻¹ and nine tenths below 108, and the lowest three branches carry 66%. With tunnelling, the conductivity within such a grain is 3.32 W/(m K) along a, 3.32 along b and 2.82 along c.", "By the fitted force constants, the lowest optical mode at Γ is 50 cm⁻¹, moving the atoms mostly perpendicular to c, with 68% of its kinetic energy on Se (43% on Se2 and 25% on Se1), 19% on Mn and 13% on Mg; and the lowest mode of the waves that double the cell, at q = (0, 0, 3/2), is 36 cm⁻¹, moving the atoms mostly perpendicular to c, with 58% of its kinetic energy on Se (58% on Se1) and 42% on Mn. Under 40 cm⁻¹ the fit can be off by tens of cm⁻¹, and can hide a weak instability. A mode can be low because its atoms are heavy, so these shares needn't show which atom is held most loosely.", "A separate calculation of its harmonic spectrum, by frozen waves, found no imaginary mode at its own wavevectors.", "The remaining notes are on the crystal's structure and ground state.", "A non-collinear magnetic order, of which none was calculated, is likely to be lower.", "In its magnetic order, a distortion strains the crystal by up to 0.4%, which is averaged out in the structure that is given."]}, "run_times": {"this_property": ["Drawing of randomly displaced supercells: 1 s on 4 vCPUs (Intel Xeon).", "r²SCAN+rVV10 single point, 112 runs (spin-polarised): from 7 s (24 atoms, 2×2×2 k-mesh) to 1.8 min (40 atoms, 3×3×3 k-mesh) on 16 vCPUs, summing to 53 min.", "PBEsol+U single point, 2 runs (8 atoms, spin-polarised): 12 s (60 k-points) and 23 s (200 k-points) on 4 vCPUs (Intel Xeon).", "PBEsol+U relaxation (8 atoms, 60 k-points, spin-polarised, 4 steps): 15 s on 4 vCPUs (Intel Xeon).", "PBEsol+U single point with band energies (8 atoms, 200 k-points, bands at 108 k-points, spin-polarised): 17 s on 16 vCPUs (AMD EPYC).", "PBEsol+U single point with band energies (8 atoms, 200 k-points, bands at 5 k-points, spin-polarised): 29 s on 4 vCPUs (Intel Xeon).", "PBEsol+U DFPT permittivity and Born charges with their ground state (8 atoms, 80 k-points, further k-points of its own for the field's response, spin-polarised): 38 s on 16 vCPUs (Intel Xeon).", "phono3py and FourPhonon, phonon Boltzmann transport with three-phonon scattering and randomly sampled four-phonon processes, after a fit of force constants to given forces (4 atoms, 3,249 three-phonon q-points): 2.2 min on 16 vCPUs (Intel Xeon).", "Together these used 15 vCPU-hours."]}}